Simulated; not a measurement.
{"formula": "BaSrRh2Ge2", "space_group": "P4mm", "property": "relaxed structure and formation energy", "method": {"name": "r²SCAN+rVV10", "program": "dft", "known_error": "On layered crystals in our tests, it missed measured formation enthalpies by 0.08 eV per atom and volumes by 1.9% on average. Its competing phases and elements may have used one too. Put on one zero, their energies agreed within 0.13 meV per atom in nine of ten, but about one magnetic run in fifty ended in another state."}, "notes": ["A learned potential took the relaxation's first steps, and DFT finished it. No distortion of lower symmetry was looked for, except any that an order of spins or orbitals brings, so the crystal may be unstable against one.", "The hull is built from a list of measured and predicted phases of these elements, in the same method. Most of those were relaxed by a learned potential and then loosely by DFT, which in a few left the potential's cell as it was.", "In our tests the cohesive energies of 22 transition metals missed by 0.4 eV per atom on average, and a compound carries its elements' errors in proportion.", "The states at the Fermi level are averaged over about 0.1 eV.", "A label such as Ge1 counts that element's sites, in the structure's order.", "Our list of phases has no other structure of this formula, so none was compared."], "structure": {"cell": {"a": 4.155, "c": 9.228}, "sites": [["Ba", "1a", 0, 0, 0], ["Sr", "1b", 0.5, 0.5, 0.3994], ["Rh", "2c", 0.5, 0, 0.684], ["Ge", "1a", 0, 0, 0.5432], ["Ge", "1b", 0.5, 0.5, 0.8244]], "relaxed_in": "r²SCAN+rVV10", "before_relaxation": {"source": "a calculated one from the Open Quantum Materials Database", "space_group": "P4mm", "cell": {"a": 4.208, "c": 9.294}, "sites": [["Ba", "1a", 0, 0, 0], ["Sr", "1b", 0.5, 0.5, 0.4026], ["Rh", "2c", 0.5, 0, 0.6852], ["Ge", "1a", 0, 0, 0.5433], ["Ge", "1b", 0.5, 0.5, 0.8272]]}}, "values": {"formation_energy_eV_per_atom": -0.752, "energy_above_hull_meV_per_atom": 2, "cohesive_energy_eV_per_atom": 4.74, "band_gap_eV": 0.0, "states_at_fermi_level_per_eV_per_atom": 0.51, "unenhanced_sommerfeld_coefficient_mJ_per_K2_per_mol_of_atoms": 1.2, "density_g_per_cm3": 6.0, "volume_Å3_per_atom": 26.55, "magnetic_order": "none", "dimensions_of_bonding": 2, "is_polar": true, "nearest_neighbours_Å": {"Rh–Ge": 2.45, "Sr–Ge": 3.22, "Ba–Ge": 3.36}, "neighbours": {"Ba": "4 Ge at 3.36 Å, 4 Rh at 3.58 Å and 4 Ba at 4.15 Å", "Sr": "4 Ge at 3.22 Å, 4 Rh at 3.35 Å and 4 Sr at 4.15 Å [1 more Ge at 3.92 Å]", "Rh": "4 Ge at 2.45 Å, 4 Rh at 2.94 Å, 2 Sr at 3.35 Å and 2 Ba at 3.58 Å", "Ge1": "4 Rh at 2.45 Å and 4 Sr at 3.22 Å", "Ge2": "4 Rh at 2.45 Å and 4 Ba at 3.36 Å"}, "shortest_distances_of_other_pairs_Å": {"Ge–Ge": 3.92}, "lowest_mixture_of_other_formulas": [{"formula": "BaRhGe", "space_group": "P4/nmm", "share_of_atoms": 0.5, "formation_energy_eV_per_atom": -0.76, "structure_is_from": "OQMD"}, {"formula": "SrRhGe", "space_group": "P4/nmm", "share_of_atoms": 0.5, "formation_energy_eV_per_atom": -0.749, "structure_is_from": "OQMD"}], "energy_above_that_mixture_meV_per_atom": 2}, "notes_on_the_results": {"notes": ["The strongest bonds, judged by their lengths, form layers, and the shortest contact between those is Ba–Sr at 4.71 Å.", "The formation energy is relative to bcc Ba, fcc Sr (ferromagnetic in r²SCAN+rVV10, unlike the real metal; the moments lower it by about 8 meV per atom), fcc Rh and diamond Ge.", "The relaxed crystal is itself among the listed phases, one from OQMD.", "No lower state came from starting with parallel spins."]}, "run_times": {"relaxation_and_ground_state": ["The learned potential PET-MAD, first guess at the structure, which DFT may not use (6 atoms): 14 s on 4 vCPUs (AMD EPYC).", "r²SCAN+rVV10 single point, 4 runs (6 atoms): from 9 s (196 k-points, light settings) to 34 s (196 k-points, spin-polarised, light settings) on 4 vCPUs (AMD EPYC), summing to 80 s.", "r²SCAN+rVV10 relaxation (6 atoms, 256 k-points, 6 steps): 37 s on 4 vCPUs (AMD EPYC).", "r²SCAN+rVV10 relaxation (6 atoms, 576 k-points, 6 steps): 28 s on 16 vCPUs (AMD EPYC).", "r²SCAN+rVV10 single point with band energies (6 atoms, 294 k-points, bands at 144 k-points): 25 s on 16 vCPUs (Intel Xeon).", "Together these used 23 vCPU-minutes."]}}